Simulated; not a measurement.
{"formula": "Sr2PdCu2", "space_group": "C2/m", "property": "electric field gradients and quadrupole couplings", "method": {"name": "r²SCAN", "program": "our DFT code", "known_error": "In our tests on 74 crystals, 83 quadrupole couplings of various elements lay typically 10% from the measured ones, and within 25% four times in five, though small ones can be far off."}, "notes": ["The gradients are for atoms at rest. Vzz is the tensor's principal value of largest size. A coupling is the size of eQVzz/h, for the isotope's tabulated quadrupole moment Q (Stone, IAEA, INDC(NDS)-0833, 2021). A site's number counts its element's sites in the structure's order.", "The gradient at Pd is what is left of large parts that cancel. In our repeats of gradients over 0.3 × 10²¹ V/m² that passed our other checks, our DFT code's and VASP's sizes differed by over a quarter at 3 of 36 sites of Pd and 12 of 55 of Pt."], "caution": "Some of these results are doubtful; see the notes after them.", "values": {"sites": {"Sr1": {"Vzz_1e21_V_per_m2": 2.4, "asymmetry": 0.26, "isotope": "87Sr", "quadrupole_coupling_size_MHz": 17.7, "highest_NQR_line_MHz": 2.94}, "Sr2": {"Vzz_1e21_V_per_m2": -4.41, "asymmetry": 0.37, "isotope": "87Sr", "quadrupole_coupling_size_MHz": 32.5, "highest_NQR_line_MHz": 5.36}, "Pd": {"Vzz_1e21_V_per_m2": 6.05, "asymmetry": 0.32, "isotope": "105Pd", "quadrupole_coupling_size_MHz": 96.6, "highest_NQR_line_MHz": 28.4}, "Cu1": {"Vzz_1e21_V_per_m2": 5.5, "asymmetry": 0.22, "Vzz_axis": "at 89° to its shortest bond (to Cu)", "isotope": "63Cu", "quadrupole_coupling_size_MHz": 29.3, "highest_NQR_line_MHz": 14.8}, "Cu2": {"Vzz_1e21_V_per_m2": -3.84, "asymmetry": 0.87, "Vzz_axis": "at 39° to its shortest bond (to Cu)", "isotope": "63Cu", "quadrupole_coupling_size_MHz": 20.4, "highest_NQR_line_MHz": 11.4}}}, "structure": {"cell": {"a": 11.192, "b": 4.349, "c": 11.32, "beta": 115.93}, "sites": [["Sr", "4i", 0.095, 0, 0.3891], ["Sr", "4i", 0.3, 0, 0.8629], ["Pd", "4i", 0.4289, 0, 0.1832], ["Cu", "4i", 0.0368, 0, 0.9157], ["Cu", "4i", 0.398, 0, 0.393]], "relaxed_in": "r²SCAN", "starting_structure": "a calculated one from the Alexandria database"}, "ground_state": {"method": "r²SCAN", "program": "our DFT code", "energy_above_hull_meV_per_atom": 50, "magnetic_order": "none"}, "notes_on_the_results": {"notes": ["By Löwdin's projections, Cu1's d orbitals hold 9.79 electrons, and dxy + dx²−y² − (dxz + dyz)/2 − dz² is −0.02, with z along the axis of Vzz; Cu2's d orbitals hold 9.79 electrons, and dxy + dx²−y² − (dxz + dyz)/2 − dz² is +0.01, with z along the axis of Vzz. These counts move charge from anions to cations, so they compare only between sites with like neighbours, and to about 0.03 electron. A positive imbalance makes Vzz more positive, but uneven p orbitals, which aren't counted, often outweigh it.", "At Sr1, Sr2 and Pd, a coarser mesh of k-points may change the gradient by up to a quarter, or by 0.04 × 10²¹ V/m² where it is small.", "Where the asymmetry is near 1, Vzz's sign and axis say little."]}, "run_times": {"this_property": ["Our DFT code, r²SCAN single point with electric field gradients, 2 runs (10 atoms): 41 s (960 k-points) and 52 s (1,680 k-points) on 16 vCPUs (AMD EPYC).", "Our DFT code, r²SCAN single point (10 atoms, 450 k-points): 27 s on 16 vCPUs (AMD EPYC).", "Together these used 32 vCPU-minutes."]}}